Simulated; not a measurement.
{"formula": "RbSc3F10", "space_group": "Pmma", "property": "electric field gradients and quadrupole couplings", "method": {"name": "r²SCAN", "program": "dft", "known_error": "In our tests on 74 crystals, 83 quadrupole couplings of various elements lay typically 10% from the measured ones, and within 25% four times in five, though small ones can be far off."}, "notes": ["The gradients are for atoms at rest. Vzz is the tensor's principal value of largest size. A coupling is the size of eQVzz/h, for the isotope's tabulated quadrupole moment Q (Stone, IAEA, INDC(NDS)-0833, 2021). A site's number counts its element's sites in the structure's order.", "The remaining notes are on the crystal's structure and ground state.", "The gap of a halide in r²SCAN is typically 25 to 35% too narrow, by our tests."], "caution": "Some of these results are doubtful; see the notes after them.", "structure": {"cell": {"a": 7.921, "b": 7.587, "c": 6.605}, "sites": [["Rb", "2e", 0.25, 0, 0.0145], ["Sc", "2b", 0, 0.5, 0], ["Sc", "4h", 0, 0.2299, 0.5], ["F", "2d", 0, 0.5, 0.5], ["F", "2f", 0.25, 0.5, 0.0745], ["F", "4i", 0.0215, 0, 0.677], ["F", "4k", 0.25, 0.2193, 0.4381], ["F", "8l", 0.0467, 0.3044, 0.8024]], "relaxed_in": "r²SCAN", "starting_structure": "a calculated one from the Materials Cloud three-dimensional crystals database, as copied in the data set Massive Atomic Diversity"}, "values": {"sites": {"Rb": {"Vzz_1e21_V_per_m2": -3.41, "asymmetry": 0.78, "isotope": "87Rb", "quadrupole_coupling_size_MHz": 11.0, "highest_NQR_line_MHz": 6.05}, "Sc1": {"Vzz_1e21_V_per_m2": -1.84, "asymmetry": 0.86, "Vzz_axis": "along b", "isotope": "45Sc", "quadrupole_coupling_size_MHz": 9.77, "highest_NQR_line_MHz": 1.93}, "Sc2": {"Vzz_1e21_V_per_m2": -1.12, "asymmetry": 0.92, "Vzz_axis": "along b (towards a neighbouring F)", "isotope": "45Sc", "quadrupole_coupling_size_MHz": 5.95, "highest_NQR_line_MHz": 1.16}, "F1": {"Vzz_1e21_V_per_m2": 7.54, "asymmetry": 0.73}, "F2": {"Vzz_1e21_V_per_m2": 5.41, "asymmetry": 0.02}, "F3": {"Vzz_1e21_V_per_m2": 3.12, "asymmetry": 0.16}, "F4": {"Vzz_1e21_V_per_m2": 5.17, "asymmetry": 0.29}, "F5": {"Vzz_1e21_V_per_m2": 5.15, "asymmetry": 0.47}}}, "ground_state": {"method": "r²SCAN", "program": "dft", "energy_above_hull_meV_per_atom": 2, "magnetic_order": "none"}, "notes_on_the_results": {"notes": ["Where the asymmetry is near 1, Vzz's sign and axis say little."]}, "run_times": {"this_property": ["r²SCAN single point with electric field gradients (28 atoms, 96 k-points): 7 s on 16 vCPUs (AMD EPYC)."]}}